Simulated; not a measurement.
{"formula": "Ni5Rh4Zn", "space_group": "C2/m", "property": "magnetic ground state among collinear orders", "method": {"name": "r²SCAN", "program": "dft", "known_error": "On metals of V to Ni other than oxides and halides in our tests, it told rightly whether a magnet has a net moment or is an antiferromagnet in 82 of 96, made strong magnets' net moments 14% too large on average, and gave moments to 13 of 22 that have no magnetic order. Its competing phases and elements may have used any of our builds. Put on one zero, their energies agreed within 0.13 meV per atom in nine of ten, but about one magnetic run in fifty ended in another state."}, "notes": ["The moments are spins alone, and a site's is that within a sphere whose radius is about 0.4 of its atom's shortest bond.", "A label such as Ni1 counts that element's sites, in the structure's order.", "Moments that are too large can reverse the polarisation's sign, as they do in iron.", "In our tests r²SCAN made most magnetic metals' net moments too large, a few by over half. A weak moment can be several times too large, and even a large one may not be real."], "caution": "Some of these results are doubtful; see the notes after them.", "structure": {"cell": {"a": 13.197, "b": 3.677, "c": 5.193, "beta": 102.77}, "sites": [["Ni", "2a", 0, 0, 0], ["Ni", "4i", 0.1975, 0, 0.0965], ["Ni", "4i", 0.3995, 0, 0.7067], ["Rh", "4i", 0.2012, 0, 0.6019], ["Rh", "4i", 0.4017, 0, 0.1906], ["Zn", "2c", 0, 0, 0.5]], "relaxed_in": "r²SCAN", "starting_structure": "a calculated one from the Alexandria database"}, "values": {"magnetic_order": "ferromagnetic", "kind_of_order_is_decided_in_this_method": true, "net_moment_μB_per_formula_unit": 7.1, "magnetisation_T": 0.67, "site_moments_μB": {"Ni1": 0.85, "Ni2": 0.96, "Ni3": 0.88, "Rh1": 0.8, "Rh2": 0.71}, "spin_polarisation_at_fermi_level_percent": -55, "list_of_orders": [{"order": "parallel spins", "energy_meV_per_magnetic_atom": 0}, {"order": "no moments", "energy_meV_per_magnetic_atom": 45}]}, "ground_state": {"method": "r²SCAN", "program": "dft", "energy_above_hull_meV_per_atom": 64}, "notes_on_the_results": {"notes": ["By their coarse meshes of k-points, the list's energies can be several meV off.", "The polarisation is averaged over about 0.1 eV, and is negative since it favours the minority spin.", "This is the lowest state found from 13 collinear starts. The list's distances and energies, per Ni or Rh atom, are from rougher runs with fewer k-points, on the structure relaxed from parallel spins. With the two compared states relaxed and with the full k-points, the best other state lies 38 meV per Ni or Rh atom higher.", "The ground state leaves out spin–orbit coupling, which is strong on Rh, and can change or remove the moments, and with them the order and any gap."]}}